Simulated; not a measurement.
{"formula": "Pm2O3", "space_group": "P-3m1", "property": "relaxed structure and formation energy", "method": {"name": "r²SCAN", "program": "our DFT code", "known_error": "On compounds of trivalent lanthanides with 4f in the core in our tests, it missed measured volumes by 1.5% and five formation enthalpies by 0.1 eV per atom on average. Its competing phases and elements may have used any of our builds. Put on one zero, their energies agreed within 0.13 meV per atom in nine of ten, but about one magnetic run in fifty ended in another state."}, "notes": ["A learned potential took the relaxation's first steps, and DFT finished it. No distortion of lower symmetry was looked for, except any that an order of spins or orbitals brings, so the crystal may be unstable against one.", "The hull is built from a list of measured and predicted phases of these elements, in the same method. Most of those were relaxed by a learned potential and then loosely by DFT, which in a few left the potential's cell as it was.", "The density takes Pm's mass number as 145.", "A label such as O1 counts that element's sites, in the structure's order.", "The formation energy is relative to double hcp Pm and O₂ molecules.", "A real form can lie above another if it is made at high pressure or temperature. DFT can also misrank two forms, as r²SCAN puts rutile above anatase, and hcp Co above bcc.", "Pm is calculated as trivalent, with its 4f electrons held in the core, so their moment and levels are left out. Its PAW file is pslibrary's, regenerated with an added f projector that was set by agreement with VASP.", "Holding 4f in the core leaves false steps in formation energy from one lanthanide to the next. In our tests against measurement, and relative to La₂O₃, the sesquioxides in plain r²SCAN are bound too weakly by 0.4 eV for each Pr, 0.25 for Nd and 0.1 for Sm, and too strongly by up to 0.1 for Tb to Er and 0.2 for Tm. Gd's and Lu's, with 4f in the valence, are 0.15 and 0.2 too weak on that scale. The steps are smaller in alloys. The energy above the hull mostly cancels these steps. A frozen 4f shell overstates the lanthanides' contraction. In our r²SCAN tests against measured cells, insulators' volumes were typically 2% too large with Pr or Nd and 1 to 2% too small with Dy to Tm, against 0.5% too large with Y, La or Lu.", "Promethium has no stable isotope, so this crystal is radioactive.", "The gap in r²SCAN is usually too narrow, but the 4f levels that are left out, above all Pr's and Tb's, can really lie inside a wide gap, and make the real one narrower still."], "structure": {"cell": {"a": 3.812, "c": 5.983}, "sites": [["Pm", "2d", "1/3", "2/3", 0.2481], ["O", "1a", 0, 0, 0], ["O", "2d", "1/3", "2/3", 0.6455]], "relaxed_in": "r²SCAN", "before_relaxation": {"source": "a calculated one from the Materials Project", "space_group": "P-3m1", "cell": {"a": 3.805, "c": 5.971}, "sites": [["Pm", "2d", "1/3", "2/3", 0.2481], ["O", "1a", 0, 0, 0], ["O", "2d", "1/3", "2/3", 0.6454]]}}, "values": {"formation_energy_eV_per_atom": -3.663, "energy_above_hull_meV_per_atom": 11, "band_gap_eV": 4.32, "gap_is_direct": false, "least_direct_gap_eV": 4.74, "density_g_per_cm3": 7.45, "volume_Å3_per_atom": 15.06, "magnetic_order_without_4f_moments": "none", "dimensions_of_bonding": 3, "is_polar": false, "nearest_neighbours_Å": {"Pm–O": 2.29}, "neighbours": {"Pm": "7 O (3 at 2.29, 1 at 2.38 and 3 at 2.65 Å)", "O1": "6 Pm at 2.65 Å", "O2": "4 Pm (3 at 2.29 and 1 at 2.38 Å)"}, "shortest_distances_of_other_pairs_Å": {"Pm–Pm": 3.7}, "lowest_mixture_of_other_formulas": [{"formula": "Pm7O12", "space_group": "R-3", "share_of_atoms": 0.76, "formation_energy_eV_per_atom": -3.274, "structure_is_by_analogy": true}, {"formula": "PmO", "space_group": "Fm-3m", "share_of_atoms": 0.24, "formation_energy_eV_per_atom": -2.977, "structure_is_by_analogy": true}], "energy_above_that_mixture_meV_per_atom": -461}, "measured": ["Measured: density 7.53 g/cm³ (hexagonal)."], "notes_on_the_results": {"notes": ["Through its 7 O, Pm shares edges with 12 Pm, and corners with 3 Pm.", "The crystal lies 11 meV per atom above another structure of this formula, one from the Materials Project in space group Ia-3. That structure has a formation energy of −3.675 eV per atom and 16.8 Å³ per atom, and is listed with 40 atoms in its primitive cell. On its own mesh of k-points, that structure's gap is 4.2 eV in r²SCAN. The Materials Project or the COD lists a sample in that space group.", "The relaxed crystal is itself among the listed phases, one from the Materials Project, and the Materials Project or the COD lists a sample in its space group.", "No moments survive from a start with parallel spins.", "The band gap is indirect, from Γ to K. The least direct gap lies at K."]}, "run_times": {"relaxation_and_ground_state": ["Our DFT code, r²SCAN single point, 2 runs (5 atoms): 6 s (144 k-points, spin-polarised) and 7 s (700 k-points) on 4 vCPUs (AMD EPYC).", "Our DFT code, r²SCAN relaxation (5 atoms, 144 k-points, 6 steps): 10 s on 4 vCPUs (AMD EPYC).", "Our DFT code, r²SCAN single point with band energies, 3 runs (5 atoms, 144 k-points): from 6 s (bands at 17 k-points) to 8 s (bands at 126 k-points) on 4 vCPUs (AMD EPYC), summing to 20 s.", "Together these used 2.9 vCPU-minutes."]}}